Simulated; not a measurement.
{"formula": "BaAlTaO5", "space_group": "C2/c", "property": "Seebeck coefficient against doping and temperature", "of": {"carriers": "electrons"}, "method": {"name": "Boltzmann equation at a constant relaxation time, on HSE06's bands with spin–orbit coupling, as our own script fitted them to its levels and r²SCAN's", "program": "The DFT code and BoltzTraP2 26.3.1", "known_error": "In our only tests with gaps over 1 eV in r²SCAN, on three oxides and TiCoSb, whose gaps reach 2.2 eV, it fell short of all 14 measured coefficients, typically by a third."}, "notes": ["BoltzTraP2 interpolated the bands from 582 k-points that symmetry leaves distinct, and misses further points near the edges by about 1 meV.", "Each mass is that of one parabolic band with as many electrons and the same conductivity or Seebeck coefficient.", "While one sign of carrier conducts, the coefficient depends on how the relaxation time changes with energy, and not on its length. The second set of values has scattering in proportion to the density of states, which in doped crystals missed measurements by more, nearly always falling short, and sometimes had the wrong sign.", "Doping only moves the Fermi level in the static crystal's bands, which is crude at 10²¹ per cm³. Phonon drag and polarons are left out, and whether the crystal can be so doped or so heated isn't calculated.", "The remaining notes are on the crystal's structure and ground state.", "In a wide-gap oxide of Ti, V, Nb, Ta, Mo or W, the gap in r²SCAN is typically 0 to 15% below the measured edge of absorption, by our tests."], "caution": "Some of these results are doubtful; see the notes after them.", "values": {"net_doping_per_cm3": [1e+18, 1e+19, 1e+20, 1e+21], "seebeck_coefficient_microvolt_per_K": {"300 K": [-712, -514, -316, -119], "600 K": [-760, -562, -363, -161], "900 K": [-787, -589, -390, -190]}, "seebeck_coefficient_with_scattering_by_density_of_states_microvolt_per_K": {"300 K": [-712, -514, -320, -146], "600 K": [-779, -581, -383, -180], "900 K": [-795, -596, -397, -191]}, "seebeck_coefficient_by_axis_microvolt_per_K": {"best conducting": {"300 K": [-716, -518, -320, -122], "600 K": [-762, -564, -365, -163], "900 K": [-789, -590, -392, -191]}, "second": {"300 K": [-643, -445, -245, -60], "600 K": [-680, -482, -282, -104], "900 K": [-739, -541, -343, -147]}, "third": {"300 K": [-664, -466, -266, -30], "600 K": [-705, -507, -308, -73], "900 K": [-722, -524, -326, -137]}}, "conductivity_over_relaxation_time_1e18_per_ohm_m_s": {"300 K": [0.017, 0.17, 1.7, 16], "600 K": [0.016, 0.16, 1.6, 16], "900 K": [0.015, 0.15, 1.5, 15]}, "conductivity_over_relaxation_time_by_axis_1e18_per_ohm_m_s": {"best conducting": {"300 K": [0.047, 0.47, 4.7, 47], "600 K": [0.046, 0.46, 4.6, 46], "900 K": [0.045, 0.45, 4.5, 44]}, "second": {"300 K": [0.0017, 0.017, 0.16, 0.89], "600 K": [0.00088, 0.0088, 0.084, 0.64], "900 K": [0.00064, 0.0064, 0.063, 0.52]}, "third": {"300 K": [0.0014, 0.014, 0.13, 0.87], "600 K": [0.00086, 0.0086, 0.084, 0.55], "900 K": [0.00059, 0.0059, 0.057, 0.43]}}, "fermi_level_above_the_conduction_band_bottom_eV": {"300 K": [-0.15, -0.1, -0.03, 0.05], "600 K": [-0.35, -0.23, -0.11, 0.03], "900 K": [-0.56, -0.38, -0.2, 0.0]}, "conductivity_mass_in_electron_masses": {"300 K": [1.7, 1.7, 1.7, 1.7], "600 K": [1.8, 1.8, 1.8, 1.8], "900 K": [1.8, 1.8, 1.8, 1.9]}, "seebeck_mass_in_electron_masses": {"300 K": [5.5, 5.4, 5.4, 4.5], "600 K": [3.9, 3.9, 3.9, 3.4], "900 K": [3.2, 3.2, 3.2, 2.9]}, "highest_power_factor_over_relaxation_time_1e10_W_per_m_K2_s": {"300 K": 26, "600 K": 41, "900 K": 54}, "doping_at_that_power_factor_per_cm3": {"300 K": 5e+20, "600 K": 8e+20, "900 K": 1e+21}, "seebeck_coefficient_at_that_power_factor_microvolt_per_K": {"300 K": -174, "600 K": -182, "900 K": -190}, "gap_of_these_bands_eV": 5.2}, "structure": {"cell": {"a": 7.047, "b": 9.353, "c": 7.521, "beta": 114.51}, "sites": [["Ba", "4e", 0, 0.3323, 0.25], ["Al", "4e", 0, 0.6897, 0.25], ["Ta", "4a", 0, 0, 0], ["O", "4e", 0, 0.056, 0.25], ["O", "8f", 0.0854, 0.1986, 0.6051], ["O", "8f", 0.2043, 0.4282, 0.8985]], "relaxed_in": "r²SCAN", "starting_structure": "a calculated one from the Alexandria database"}, "ground_state": {"method": "r²SCAN", "program": "dft", "energy_above_hull_meV_per_atom": 39, "magnetic_order": "none"}, "notes_on_the_results": {"notes": ["The bands are r²SCAN's, corrected by a fit to HSE06's own levels at 40 k-points. Near the edges the fit misses a point that is left out of it by about 2 meV, on average.", "The bands have a gap of 5.20 eV, against a gap of 4.12 eV in r²SCAN with spin–orbit coupling.", "Within 0.3 eV of their bottom, the conduction bands have minima at Γ (one valley) and at the zone-boundary point k = (0, 1, 0) (one valley, 0.27 eV higher). Here k is in the reciprocal axes of the conventional cell. Valleys with a barrier of under 15 meV between them count as one.", "The values without an axis are for grains of all orientations side by side. In so low a symmetry the axes are the conductivity's principal ones, which are found anew at each doping and temperature. It can conduct under 5% as well along the second and along the third as it does at best, so the coefficient there is of little use.", "The highest power factor is sought among the dopings of 10¹⁷ to 10²¹ per cm³ that give the coefficient the carriers' own sign, and leave the Fermi level within 0.5 eV of the gap. At 900 K it is still rising at one of those limits."]}, "run_times": {"this_property": ["r²SCAN+SOC single point with band energies, 10 runs (16 atoms, 45 k-points): from 8 s (bands at 10 k-points) to 1.9 min (bands at 98 k-points) on 16 vCPUs, summing to 6.7 min.", "Gaussian-process model of a hybrid's correction to the bands, 3 runs: 5 to 6 s each on 4 vCPUs (AMD EPYC), summing to 17 s.", "HSE06+SOC single point with band energies, 2 runs (16 atoms, 3×3×3 k-mesh, light settings): 72 s (bands at 18 k-points) and 74 s (bands at 12 k-points) on 16 vCPUs (AMD EPYC).", "BoltzTraP2, band interpolation and Boltzmann transport (16 atoms, 14 bands, 582 irreducible k-points): 8 s on 4 vCPUs (AMD EPYC).", "BoltzTraP2, band interpolation and search for valleys (16 atoms, 14 bands, 582 irreducible k-points): 5 s on 4 vCPUs (Intel Xeon).", "Together these used 2.5 vCPU-hours."]}}